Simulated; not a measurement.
{"formula": "V2O5", "space_group": "Pmmn", "property": "point defect", "of": {"defect": "interstitial H"}, "method": {"name": "HSE06 supercell at one k-point, with the atoms held where r²SCAN+rVV10 left them after a search in PBEsol, and corrected for its size", "program": "VASP 6.6.1, with our DFT code for the band gap and the permittivities, and pydefect 0.10.1 for the correction", "known_error": "This sort of defect wasn't checked systematically, but donors' levels deeper than 0.1 eV were 0.3 eV from measured ones on average, and anion vacancies' 0.5 eV."}, "notes": ["Charges from +1 to −1 were calculated, in a supercell of 112 atoms whose images lie 11.0 Å apart. There, at one mean-value k-point, away from Γ, VASP relaxed eleven defect structures with PBEsol, and then, with r²SCAN+rVV10, the best at each charge that the defect held. A relaxation stops, often at its first step in the second functional, once it is predicted to gain under 4 meV more in the first or 8 meV in the second, and that gain is counted. One that runs out of steps may have up to 50 meV left. The size correction (after Kumagai and Oba) uses a static permittivity of 5 to 27 by axis.", "Only its likeliest places were calculated, so a lower one may have been missed. Only the nearest neighbours are listed, so longer bonds may be left out.", "In such a compound of V, HSE06's gap may be too wide as well as too narrow, and the levels' depths err with it.", "The remaining notes are on the crystal's structure and ground state.", "A real form can lie above another if it is made at high pressure or temperature. DFT can also misrank two forms, as r²SCAN puts rutile above anatase, and hcp Co above bcc.", "In our tests on thirteen oxides of pentavalent V, the gap in r²SCAN was from 13% narrower than the measured one to 30% wider, and more often wider."], "caution": "Some of these results are doubtful; see the notes after them.", "values": {"host_band_gap_eV": 3.26, "stable_charges": [1, 0], "transition_levels": [{"charges": "+1/0", "above_valence_band_eV": 2.66, "below_conduction_band_eV": 0.6}]}, "structure": {"origin_choice": 2, "cell": {"a": 3.535, "b": 11.563, "c": 4.222}, "sites": [["V", "4e", 0.25, 0.1018, 0.1119], ["O", "2a", 0.25, 0.25, 0.0065], ["O", "4e", 0.25, 0.1032, 0.4852], ["O", "4e", 0.25, 0.5687, 0.9962]], "relaxed_in": "r²SCAN+rVV10", "starting_structure": "a measured one from the Crystallography Open Database"}, "ground_state": {"method": "r²SCAN+rVV10", "program": "our DFT code", "energy_above_hull_meV_per_atom": 13, "magnetic_order": "none"}, "notes_on_the_results": {"notes": ["VASP then ran HSE06 on two of the defect's structures and on the perfect cell, with the atoms held. Those are the states that were stable in r²SCAN or might become so, and the hybrid hasn't tested any other charge. The valence-band top is the perfect cell's highest level, moved by r²SCAN's step from its k-point to the true top, and the gap of 3.3 eV is HSE06's by our DFT code.", "As the Fermi level rises through the gap, the defect's charge goes from +1 to 0. (+1/0) lies 2.66 eV above the valence-band top and 0.60 eV below the conduction-band bottom. No negative state was found to be stable in the gap.", "Counting from the valence-band top, the study from r²SCAN+rVV10's energies, in the same gap, has (+1/0) at 2.45 eV.", "At a charge of +1, it has 1 O at 0.99 Å. At a charge of 0, with one unpaired electron and 65% of the atoms' spin on two V, it has 1 O at 0.99 Å.", "At a charge of 0, HSE06 leaves a force of 0.8 eV/Å, net of any in the perfect cell, on an atom, so that state might gain up to some tenths of an eV by relaxing.", "The remaining notes are on the crystal's structure and ground state.", "The crystal's relaxation began in space group Pmn2_1 with 14 atoms in the primitive cell, and ended within 0.03 Å of the higher symmetry of space group Pmmn.", "The crystal lies 13 meV per atom above another structure of this formula, one from our own calculations in space group P4/n."]}, "run_times": {"this_property": ["Our DFT code, r²SCAN single point, 2 runs (14 atoms): 6 s (48 k-points) and 9 s (224 k-points) on 4 vCPUs (AMD EPYC).", "Our DFT code, r²SCAN single point with band energies (14 atoms, 48 k-points, bands at 97 k-points): 7 s on 16 vCPUs (AMD EPYC).", "Our DFT code, r²SCAN single point with band energies, 3 runs (14 atoms): from 8 s (48 k-points, bands at 31 k-points) to 9 s (120 k-points, bands at 4 k-points) on 4 vCPUs (AMD EPYC), summing to 25 s.", "Our DFT code, HSE06 single point with band energies (14 atoms, 64 k-points, bands at 3 k-points): 49 s on 16 vCPUs (AMD EPYC).", "Our DFT code, r²SCAN DFPT Γ-point phonons, permittivity and Born charges with their ground state (14 atoms, 100 k-points, further k-points of its own for the field's response): 31 s on 16 vCPUs (AMD EPYC).", "pydefect, finite-size charge corrections, 12 runs: 2 to 4 s each on 4 vCPUs, summing to 34 s.", "Its runs, timed or not, include those on the perfect crystal, and the semilocal search for the defect's structures."]}}